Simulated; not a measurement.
{"formula": "Co3(PO4)2", "space_group": "P2_1/c", "property": "shifts of the vibrations at Γ with pressure", "method": {"name": "harmonic modes at Γ, from force constants by displacements in r²SCAN+U, in cells with 2% less and more volume, with the shape and atoms relaxed, in the same magnetic order", "program": "The DFT code, with our own scripts for the modes and their slopes", "known_error": "We haven't tested a magnet's slopes against measurement, but in 14 insulators without moments, half of 62 measured slopes, all under 10 cm⁻¹ per GPa, were met within 0.4."}, "notes": ["A Grüneisen parameter is −d ln ν/d ln V, and a slope is that times the frequency over the bulk modulus, both at zero pressure and 0 K.", "In our tests, two codes' Grüneisen parameters differed by up to 0.15 for lines above 170 cm⁻¹, and mostly by up to 0.4 for those from 90 to 150, and none under 90 was compared. For a line near 90 cm⁻¹ that pressure softens fast, they were −5.9 and −4.4.", "Polar modes are taken at their transverse frequencies.", "The cell's angles change too, so the axes' changes needn't add up to the volume's.", "The remaining notes are on the crystal's structure and ground state.", "In our tests on oxides, the gap in r²SCAN with a U missed measured ones by 0.5 eV on average, and was about as often too wide as too narrow.", "r²SCAN+U can choose the wrong magnetic order, or give one to a crystal that really has none."], "structure": {"cell": {"a": 5.064, "b": 8.371, "c": 8.798, "beta": 120.79}, "sites": [["Co", "2a", 0, 0, 0], ["Co", "4e", 0.0195, 0.1395, 0.6147], ["P", "4e", 0.3425, 0.6944, 0.3027], ["O", "4e", 0.1955, 0.6371, 0.7441], ["O", "4e", 0.1889, 0.5795, 0.1431], ["O", "4e", 0.2767, 0.6432, 0.4472], ["O", "4e", 0.3102, 0.1951, 0.1267]], "relaxed_in": "r²SCAN+U (U = 2.3 eV on Co)", "starting_structure": "a measured one from the Crystallography Open Database"}, "values": {"highest_mode_slope_cm-1_per_GPa": 5.2, "highest_mode_gruneisen_parameter": 0.37, "least_gruneisen_parameter_of_modes_from_50_cm-1": -2.4, "modes": [{"frequency_cm-1": 79, "symmetry": "Au", "allowed_in": "infrared", "gruneisen_parameter": -2.4, "slope_cm-1_per_GPa": -2.4, "kinetic_energy_and_motion": "O 46%, Co 43%"}, {"frequency_cm-1": 94, "symmetry": "Bg", "allowed_in": "Raman", "gruneisen_parameter": -0.6, "slope_cm-1_per_GPa": -0.7, "kinetic_energy_and_motion": "Co 53%, O 34%"}, {"frequency_cm-1": 102, "symmetry": "Ag", "allowed_in": "Raman", "gruneisen_parameter": 0.1, "slope_cm-1_per_GPa": 0.1, "kinetic_energy_and_motion": "Co 54%, O 31%"}, {"frequency_cm-1": 111, "symmetry": "Bu", "allowed_in": "infrared", "gruneisen_parameter": -0.9, "slope_cm-1_per_GPa": -1.3, "kinetic_energy_and_motion": "Co 69%, O 29%"}, {"frequency_cm-1": 111, "symmetry": "Ag", "allowed_in": "Raman", "gruneisen_parameter": 0.9, "slope_cm-1_per_GPa": 1.3, "kinetic_energy_and_motion": "Co 49%, O 35%, P 15%"}, {"frequency_cm-1": 121, "symmetry": "Au", "allowed_in": "infrared", "gruneisen_parameter": 0.7, "slope_cm-1_per_GPa": 1.1, "kinetic_energy_and_motion": "Co 80%, O 16%"}, {"frequency_cm-1": 131, "symmetry": "Bu", "allowed_in": "infrared", "gruneisen_parameter": -0.6, "slope_cm-1_per_GPa": -1.1, "kinetic_energy_and_motion": "O 73%, Co 26%; turns PO₄ groups"}, {"frequency_cm-1": 147, "symmetry": "Ag", "allowed_in": "Raman", "gruneisen_parameter": 0.2, "slope_cm-1_per_GPa": 0.4, "kinetic_energy_and_motion": "O 48%, Co 34%, P 18%; shifts PO₄ groups"}, {"frequency_cm-1": 153, "symmetry": "Bg", "allowed_in": "Raman", "gruneisen_parameter": -0.3, "slope_cm-1_per_GPa": -0.6, "kinetic_energy_and_motion": "O 69%, Co 25%; turns PO₄ groups"}, {"frequency_cm-1": 154, "symmetry": "Ag", "allowed_in": "Raman", "gruneisen_parameter": -1.4, "slope_cm-1_per_GPa": -2.7, "kinetic_energy_and_motion": "O 93%; turns PO₄ groups"}, {"frequency_cm-1": 154, "symmetry": "Au", "allowed_in": "infrared", "gruneisen_parameter": 1.6, "slope_cm-1_per_GPa": 3.0, "kinetic_energy_and_motion": "Co 84%"}, {"frequency_cm-1": 159, "symmetry": "Bg", "allowed_in": "Raman", "gruneisen_parameter": -0.7, "slope_cm-1_per_GPa": -1.3, "kinetic_energy_and_motion": "Co 53%, O 44%"}, {"frequency_cm-1": 161, "symmetry": "Bu", "allowed_in": "infrared", "gruneisen_parameter": 2.0, "slope_cm-1_per_GPa": 4.1, "kinetic_energy_and_motion": "Co 90%"}, {"frequency_cm-1": 183, "symmetry": "Au", "allowed_in": "infrared", "gruneisen_parameter": 0.26, "slope_cm-1_per_GPa": 0.6, "kinetic_energy_and_motion": "O 52%, Co 45%"}, {"frequency_cm-1": 186, "symmetry": "Bu", "allowed_in": "infrared", "gruneisen_parameter": 1.13, "slope_cm-1_per_GPa": 2.6, "kinetic_energy_and_motion": "O 68%, Co 19%"}, {"frequency_cm-1": 188, "symmetry": "Au", "allowed_in": "infrared", "gruneisen_parameter": 1.03, "slope_cm-1_per_GPa": 2.4, "kinetic_energy_and_motion": "Co 52%, O 37%"}, {"frequency_cm-1": 199, "symmetry": "Bu", "allowed_in": "infrared", "gruneisen_parameter": 1.24, "slope_cm-1_per_GPa": 3.0, "kinetic_energy_and_motion": "Co 58%, O 41%"}, {"frequency_cm-1": 204, "symmetry": "Ag", "allowed_in": "Raman", "gruneisen_parameter": 1.53, "slope_cm-1_per_GPa": 3.9, "kinetic_energy_and_motion": "O 59%, Co 27%"}, {"frequency_cm-1": 204, "symmetry": "Au", "allowed_in": "infrared", "gruneisen_parameter": 1.94, "slope_cm-1_per_GPa": 4.9, "kinetic_energy_and_motion": "O 52%, Co 40%; stretches Co–O"}, {"frequency_cm-1": 207, "symmetry": "Bg", "allowed_in": "Raman", "gruneisen_parameter": 1.51, "slope_cm-1_per_GPa": 3.9, "kinetic_energy_and_motion": "O 69%, P 18%"}, {"frequency_cm-1": 221, "symmetry": "Bg", "allowed_in": "Raman", "gruneisen_parameter": 0.97, "slope_cm-1_per_GPa": 2.7, "kinetic_energy_and_motion": "O 46%, Co 43%"}, {"frequency_cm-1": 223, "symmetry": "Au", "allowed_in": "infrared", "gruneisen_parameter": 0.72, "slope_cm-1_per_GPa": 2.0, "kinetic_energy_and_motion": "Co 58%, O 39%"}, {"frequency_cm-1": 237, "symmetry": "Ag", "allowed_in": "Raman", "gruneisen_parameter": 1.28, "slope_cm-1_per_GPa": 3.8, "kinetic_energy_and_motion": "O 68%, Co 32%; turns PO₄ groups"}, {"frequency_cm-1": 241, "symmetry": "Bu", "allowed_in": "infrared", "gruneisen_parameter": 1.38, "slope_cm-1_per_GPa": 4.1, "kinetic_energy_and_motion": "Co 58%, O 34%; stretches Co–O"}, {"frequency_cm-1": 241, "symmetry": "Bg", "allowed_in": "Raman", "gruneisen_parameter": 0.76, "slope_cm-1_per_GPa": 2.3, "kinetic_energy_and_motion": "O 62%, P 22%, Co 16%; shifts PO₄ groups"}, {"frequency_cm-1": 255, "symmetry": "Au", "allowed_in": "infrared", "gruneisen_parameter": 0.67, "slope_cm-1_per_GPa": 2.1, "kinetic_energy_and_motion": "Co 46%, O 46%"}, {"frequency_cm-1": 262, "symmetry": "Bu", "allowed_in": "infrared", "gruneisen_parameter": 0.9, "slope_cm-1_per_GPa": 2.9, "kinetic_energy_and_motion": "Co 75%, O 19%"}, {"frequency_cm-1": 270, "symmetry": "Ag", "allowed_in": "Raman", "gruneisen_parameter": 0.96, "slope_cm-1_per_GPa": 3.2, "kinetic_energy_and_motion": "O 77%, Co 18%; turns PO₄ groups"}, {"frequency_cm-1": 281, "symmetry": "Au", "allowed_in": "infrared", "gruneisen_parameter": 1.53, "slope_cm-1_per_GPa": 5.3, "kinetic_energy_and_motion": "O 72%, Co 20%"}, {"frequency_cm-1": 293, "symmetry": "Ag", "allowed_in": "Raman", "gruneisen_parameter": 1.22, "slope_cm-1_per_GPa": 4.4, "kinetic_energy_and_motion": "O 51%, Co 34%, P 15%"}, {"frequency_cm-1": 294, "symmetry": "Bu", "allowed_in": "infrared", "gruneisen_parameter": 1.36, "slope_cm-1_per_GPa": 5.0, "kinetic_energy_and_motion": "O 55%, Co 39%"}, {"frequency_cm-1": 302, "symmetry": "Bg", "allowed_in": "Raman", "gruneisen_parameter": 1.17, "slope_cm-1_per_GPa": 4.4, "kinetic_energy_and_motion": "Co 57%, O 40%"}, {"frequency_cm-1": 318, "symmetry": "Bu", "allowed_in": "infrared", "gruneisen_parameter": 0.24, "slope_cm-1_per_GPa": 1.0, "kinetic_energy_and_motion": "O 68%, Co 28%; stretches Co–O"}, {"frequency_cm-1": 318, "symmetry": "Bg", "allowed_in": "Raman", "gruneisen_parameter": 0.8, "slope_cm-1_per_GPa": 3.1, "kinetic_energy_and_motion": "O 79%, Co 18%; stretches Co–O"}, {"frequency_cm-1": 319, "symmetry": "Au", "allowed_in": "infrared", "gruneisen_parameter": 0.39, "slope_cm-1_per_GPa": 1.6, "kinetic_energy_and_motion": "O 63%, Co 31%; stretches Co–O"}, {"frequency_cm-1": 334, "symmetry": "Bg", "allowed_in": "Raman", "gruneisen_parameter": 1.38, "slope_cm-1_per_GPa": 5.7, "kinetic_energy_and_motion": "O 71%, P 23%; stretches Co–O"}, {"frequency_cm-1": 337, "symmetry": "Bu", "allowed_in": "infrared", "gruneisen_parameter": 1.4, "slope_cm-1_per_GPa": 5.8, "kinetic_energy_and_motion": "O 61%, P 20%, Co 19%; stretches Co–O"}, {"frequency_cm-1": 343, "symmetry": "Au", "allowed_in": "infrared", "gruneisen_parameter": 1.38, "slope_cm-1_per_GPa": 5.8, "kinetic_energy_and_motion": "O 59%, Co 29%; stretches Co–O"}, {"frequency_cm-1": 346, "symmetry": "Ag", "allowed_in": "Raman", "gruneisen_parameter": 1.12, "slope_cm-1_per_GPa": 4.8, "kinetic_energy_and_motion": "O 60%, Co 32%; stretches Co–O"}, {"frequency_cm-1": 437, "symmetry": "Bg", "allowed_in": "Raman", "gruneisen_parameter": 0.4, "slope_cm-1_per_GPa": 2.1, "kinetic_energy_and_motion": "O 88%; bends PO₄ groups"}, {"frequency_cm-1": 442, "symmetry": "Bu", "allowed_in": "infrared", "gruneisen_parameter": 0.49, "slope_cm-1_per_GPa": 2.7, "kinetic_energy_and_motion": "O 87%; bends PO₄ groups"}, {"frequency_cm-1": 446, "symmetry": "Au", "allowed_in": "infrared", "gruneisen_parameter": 0.54, "slope_cm-1_per_GPa": 3.0, "kinetic_energy_and_motion": "O 86%; bends PO₄ groups"}, {"frequency_cm-1": 447, "symmetry": "Ag", "allowed_in": "Raman", "gruneisen_parameter": 0.52, "slope_cm-1_per_GPa": 2.9, "kinetic_energy_and_motion": "O 89%; bends PO₄ groups"}, {"frequency_cm-1": 478, "symmetry": "Ag", "allowed_in": "Raman", "gruneisen_parameter": 1.12, "slope_cm-1_per_GPa": 6.6, "kinetic_energy_and_motion": "O 96%; bends PO₄ groups"}, {"frequency_cm-1": 492, "symmetry": "Bg", "allowed_in": "Raman", "gruneisen_parameter": 1.15, "slope_cm-1_per_GPa": 7.0, "kinetic_energy_and_motion": "O 92%; bends PO₄ groups"}, {"frequency_cm-1": 504, "symmetry": "Au", "allowed_in": "infrared", "gruneisen_parameter": 1.16, "slope_cm-1_per_GPa": 7.3, "kinetic_energy_and_motion": "O 91%; bends PO₄ groups"}, {"frequency_cm-1": 512, "symmetry": "Bu", "allowed_in": "infrared", "gruneisen_parameter": 1.04, "slope_cm-1_per_GPa": 6.6, "kinetic_energy_and_motion": "O 91%; bends PO₄ groups"}, {"frequency_cm-1": 550, "symmetry": "Bu", "allowed_in": "infrared", "gruneisen_parameter": 0.27, "slope_cm-1_per_GPa": 1.9, "kinetic_energy_and_motion": "O 64%, P 33%; bends PO₄ groups"}, {"frequency_cm-1": 551, "symmetry": "Bg", "allowed_in": "Raman", "gruneisen_parameter": 0.32, "slope_cm-1_per_GPa": 2.2, "kinetic_energy_and_motion": "O 67%, P 32%; bends PO₄ groups"}, {"frequency_cm-1": 553, "symmetry": "Ag", "allowed_in": "Raman", "gruneisen_parameter": 0.27, "slope_cm-1_per_GPa": 1.8, "kinetic_energy_and_motion": "O 63%, P 34%; bends PO₄ groups"}, {"frequency_cm-1": 561, "symmetry": "Au", "allowed_in": "infrared", "gruneisen_parameter": 0.37, "slope_cm-1_per_GPa": 2.6, "kinetic_energy_and_motion": "O 68%, P 28%; bends PO₄ groups"}, {"frequency_cm-1": 589, "symmetry": "Au", "allowed_in": "infrared", "gruneisen_parameter": 0.32, "slope_cm-1_per_GPa": 2.4, "kinetic_energy_and_motion": "O 73%, P 24%; bends PO₄ groups"}, {"frequency_cm-1": 596, "symmetry": "Bu", "allowed_in": "infrared", "gruneisen_parameter": 0.28, "slope_cm-1_per_GPa": 2.1, "kinetic_energy_and_motion": "O 71%, P 27%; bends PO₄ groups"}, {"frequency_cm-1": 598, "symmetry": "Ag", "allowed_in": "Raman", "gruneisen_parameter": 0.32, "slope_cm-1_per_GPa": 2.4, "kinetic_energy_and_motion": "O 67%, P 31%; bends PO₄ groups"}, {"frequency_cm-1": 606, "symmetry": "Ag", "allowed_in": "Raman", "gruneisen_parameter": 0.41, "slope_cm-1_per_GPa": 3.1, "kinetic_energy_and_motion": "O 81%, P 17%; bends PO₄ groups"}, {"frequency_cm-1": 608, "symmetry": "Bg", "allowed_in": "Raman", "gruneisen_parameter": 0.42, "slope_cm-1_per_GPa": 3.2, "kinetic_energy_and_motion": "O 86%; bends PO₄ groups"}, {"frequency_cm-1": 617, "symmetry": "Bg", "allowed_in": "Raman", "gruneisen_parameter": 0.27, "slope_cm-1_per_GPa": 2.0, "kinetic_energy_and_motion": "O 78%, P 21%; bends PO₄ groups"}, {"frequency_cm-1": 623, "symmetry": "Bu", "allowed_in": "infrared", "gruneisen_parameter": 0.48, "slope_cm-1_per_GPa": 3.7, "kinetic_energy_and_motion": "O 84%; bends PO₄ groups"}, {"frequency_cm-1": 631, "symmetry": "Au", "allowed_in": "infrared", "gruneisen_parameter": 0.3, "slope_cm-1_per_GPa": 2.3, "kinetic_energy_and_motion": "O 81%, P 15%; bends PO₄ groups"}, {"frequency_cm-1": 945, "symmetry": "Au", "allowed_in": "infrared", "gruneisen_parameter": 0.26, "slope_cm-1_per_GPa": 3.1, "kinetic_energy_and_motion": "O 84%, P 16%; stretches P–O"}, {"frequency_cm-1": 947, "symmetry": "Ag", "allowed_in": "Raman", "gruneisen_parameter": 0.26, "slope_cm-1_per_GPa": 3.1, "kinetic_energy_and_motion": "O 77%, P 23%; stretches P–O"}, {"frequency_cm-1": 954, "symmetry": "Bu", "allowed_in": "infrared", "gruneisen_parameter": 0.28, "slope_cm-1_per_GPa": 3.3, "kinetic_energy_and_motion": "O 87%; stretches P–O"}, {"frequency_cm-1": 963, "symmetry": "Bg", "allowed_in": "Raman", "gruneisen_parameter": 0.29, "slope_cm-1_per_GPa": 3.4, "kinetic_energy_and_motion": "O 94%; stretches P–O"}, {"frequency_cm-1": 987, "symmetry": "Au", "allowed_in": "infrared", "gruneisen_parameter": 0.54, "slope_cm-1_per_GPa": 6.6, "kinetic_energy_and_motion": "O 68%, P 32%; stretches P–O antisymmetrically"}, {"frequency_cm-1": 1003, "symmetry": "Bu", "allowed_in": "infrared", "gruneisen_parameter": 0.47, "slope_cm-1_per_GPa": 5.9, "kinetic_energy_and_motion": "O 63%, P 36%; stretches P–O antisymmetrically"}, {"frequency_cm-1": 1005, "symmetry": "Ag", "allowed_in": "Raman", "gruneisen_parameter": 0.38, "slope_cm-1_per_GPa": 4.7, "kinetic_energy_and_motion": "O 82%, P 18%; stretches P–O"}, {"frequency_cm-1": 1021, "symmetry": "Bu", "allowed_in": "infrared", "gruneisen_parameter": 0.39, "slope_cm-1_per_GPa": 4.9, "kinetic_energy_and_motion": "O 67%, P 33%; stretches P–O antisymmetrically"}, {"frequency_cm-1": 1024, "symmetry": "Ag", "allowed_in": "Raman", "gruneisen_parameter": 0.48, "slope_cm-1_per_GPa": 6.1, "kinetic_energy_and_motion": "O 60%, P 40%; stretches P–O antisymmetrically"}, {"frequency_cm-1": 1033, "symmetry": "Au", "allowed_in": "infrared", "gruneisen_parameter": 0.42, "slope_cm-1_per_GPa": 5.3, "kinetic_energy_and_motion": "O 64%, P 35%; stretches P–O antisymmetrically"}, {"frequency_cm-1": 1041, "symmetry": "Bg", "allowed_in": "Raman", "gruneisen_parameter": 0.48, "slope_cm-1_per_GPa": 6.1, "kinetic_energy_and_motion": "O 58%, P 42%; stretches P–O antisymmetrically"}, {"frequency_cm-1": 1046, "symmetry": "Bu", "allowed_in": "infrared", "gruneisen_parameter": 0.38, "slope_cm-1_per_GPa": 4.9, "kinetic_energy_and_motion": "O 60%, P 40%; stretches P–O antisymmetrically"}, {"frequency_cm-1": 1062, "symmetry": "Au", "allowed_in": "infrared", "gruneisen_parameter": 0.35, "slope_cm-1_per_GPa": 4.6, "kinetic_energy_and_motion": "O 59%, P 40%; stretches P–O antisymmetrically"}, {"frequency_cm-1": 1064, "symmetry": "Ag", "allowed_in": "Raman", "gruneisen_parameter": 0.39, "slope_cm-1_per_GPa": 5.2, "kinetic_energy_and_motion": "O 63%, P 37%; stretches P–O antisymmetrically"}, {"frequency_cm-1": 1075, "symmetry": "Bg", "allowed_in": "Raman", "gruneisen_parameter": 0.33, "slope_cm-1_per_GPa": 4.3, "kinetic_energy_and_motion": "O 63%, P 37%; stretches P–O antisymmetrically"}, {"frequency_cm-1": 1114, "symmetry": "Bg", "allowed_in": "Raman", "gruneisen_parameter": 0.37, "slope_cm-1_per_GPa": 5.2, "kinetic_energy_and_motion": "O 62%, P 38%; stretches P–O antisymmetrically"}], "bulk_modulus_GPa": 81, "percent_change_of_axes_for_1_percent_of_volume": {"a": 0.06, "b": 0.33, "c": 0.34}}, "measured": ["Measured: bulk modulus 75 GPa (farringtonite-type monoclinic, 300 K, high-pressure powder XRD)."], "ground_state": {"method": "r²SCAN+U", "program": "dft", "energy_above_hull_meV_per_atom": 0, "magnetic_order": "antiferromagnetic"}, "notes_on_the_results": {"notes": ["A separate calculation of its harmonic spectrum, by frozen waves, found no imaginary mode at its own wavevectors."]}, "run_times": {"this_property": ["r²SCAN+U relaxation in a fixed cell, 9 runs (52 atoms, 72 k-points, spin-polarised): from 98 s (3 steps) to 3.2 min (5 steps) on 16 vCPUs (AMD EPYC), summing to 20 min.", "r²SCAN+U finite-difference Γ-point phonons with their ground state, 3 runs (52 atoms, 16 k-points, spin-polarised): 29 to 41 min each on 16 vCPUs, summing to 1.7 h.", "Together these used 33 vCPU-hours."]}}